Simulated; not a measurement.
{"formula": "La4RuIn2", "space_group": "P2_1/m", "property": "orbital make-up of the electronic states", "method": {"name": "r²SCAN, with Löwdin's projections of the states", "program": "our DFT code", "known_error": "In our tests on 61 crystals, our DFT code and VASP agreed within 0.05 eV on a centre and 1 point on a share nine times in ten, but another choice of orbitals often changes a share by 10 to 60% of itself, and typically moves a centre by 0.1 eV, or by 0.3 for an early metal's d and 0.7 for a metal's p."}, "notes": ["Our DFT code projects the states on free atoms' orbitals, made orthogonal by Löwdin's method, and our own script averages over energy, so counts and shares are approximate.", "A shell's centre is the mean energy of the middle 80% of its filled states, over all its element's atoms, and its marks are the means around their 10% and 90% points. Its count includes its share of the bonds, so a formally empty shell has one too.", "Energies are from the Fermi level, and states are counted down to −12 eV, or −17 for La 5d, In 5s and In 5p. A shell may have gaps between its marks, so its centre is a mean and needn't be a level. Weight in a distant band can pull a mark far out, and the centre too.", "Densities of states are of both spins, and are converged to about 5%, except beside narrow peaks and in dips. Those at the Fermi level are averaged over about 0.1 eV, so beside a steep edge they take in its tail.", "The rest of the states lies in shells that aren't named, such as most elements' outer s, or in no orbital, as between the atoms. Most metals' empty p shells aren't projected on, so their neighbours' counts and shares take in part of that weight.", "The d shell of La is wide enough to take in part of the neighbours' states, so its weight in the filled states and at the Fermi level can be too high.", "The f shell of La is empty in the free atom, so its count is mixed in from other states, and its weight in the filled states and at the Fermi level depends much on the projection.", "These states are calculated without spin–orbit coupling, which would split In 5p."], "values": {"filled_shells": {"La 5d": {"electrons_per_atom": 2.1, "centre_eV": -1.6, "lower_mark_eV": -4.0, "upper_mark_eV": -0.3}, "La 4f": {"electrons_per_atom": 0.2, "centre_eV": -1.4, "lower_mark_eV": -2.8, "upper_mark_eV": -0.2}, "Ru 4d": {"electrons_per_atom": 7.3, "centre_eV": -2.22, "lower_mark_eV": -2.8, "upper_mark_eV": -1.2}, "In 5s": {"electrons_per_atom": 1.2, "centre_eV": -5.41, "lower_mark_eV": -6.3, "upper_mark_eV": -3.6}, "In 5p": {"electrons_per_atom": 2.2, "centre_eV": -1.41, "lower_mark_eV": -3.6, "upper_mark_eV": -0.3}}, "states_at_the_fermi_level_per_eV_per_atom": 0.71, "mean_states_per_eV_per_atom_in_ranges_from_the_fermi_level": {"−1.5 to 0 eV": 0.84, "−0.3 to 0 eV": 0.78, "0 to 0.3 eV": 0.79, "0 to 1.5 eV": 1.08}, "shares_at_the_fermi_level_percent": {"La 5d": 54, "In 5p": 21, "Ru 4d": 8, "La 4f": 7, "In 5s": 1, "the rest": 9}, "states_at_the_fermi_level_per_eV_per_atom_of_its_element": {"La 5d": 0.68, "La 4f": 0.086, "Ru 4d": 0.41, "In 5s": 0.02, "In 5p": 0.52}}, "structure": {"cell": {"a": 7.536, "b": 7.192, "c": 8.637, "beta": 112.62}, "sites": [["La", "2e", 0.1843, 0.25, 0.3347], ["La", "2e", 0.7934, 0.25, 0.9156], ["La", "4f", 0.368, 0.5173, 0.698], ["Ru", "2e", 0.5992, 0.25, 0.6103], ["In", "2e", 0.2736, 0.25, 0.985], ["In", "2e", 0.9764, 0.25, 0.6203]], "relaxed_in": "r²SCAN", "starting_structure": "a calculated one from the Alexandria database"}, "ground_state": {"method": "r²SCAN", "program": "our DFT code", "energy_above_hull_meV_per_atom": 76, "magnetic_order": "none"}, "notes_on_the_results": {"notes": ["Within 1.5 eV of the Fermi level the density of states, per eV and atom and averaged over about 0.1 eV, is highest (1.71) at the upper end of that range. Within 1.5 eV of the Fermi level it is lowest (0.60) at −1.30 eV."]}, "run_times": {"this_property": ["Our DFT code, r²SCAN single point with density of states (14 atoms, 5×5×5 k-mesh, 810-point k-mesh for the density of states): 1.7 min on 16 vCPUs (Intel Xeon)."]}}